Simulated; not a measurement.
{"material": "NiSb₂ on AlN(000-1)", "family": "contacts to nitride semiconductors", "design": {"semiconductor": "AlN", "face": "(000-1)", "contact": "NiSb2"}, "name": "NiSb₂ on AlN(000-1)", "semiconductor": "AlN", "semiconductor_face": "(000-1)", "contact": "NiSb2", "contact_structure": "relaxed from COD 9012553", "contact_space_group": "Pnnm", "spin": "none, so any magnetic order is left out", "terminating_element": null, "segregated_element": null, "method": "Periodic cells of alternating semiconductor and contact, each with two interfaces and its own orientation of the contact, which takes the strain. The learned potential PET-MAD chose each cell's endings and arrangement. Our DFT code then relaxed all but the semiconductor's middle in r²SCAN (PAW, 480 eV). A barrier joins r²SCAN's Fermi level to the bulk's HSE06 band edges through the electrostatic potential in that middle, with spin–orbit coupling in the valence edge. It is the named face's, and the interface energy is the mean of that face's and the opposite one's. The interface energy is against the bulk semiconductor and the strained contact, whose strain energy is the learned potential's, at the chemical potentials given, which are in the middle of any range that is left free, and against the pure element for any added atoms. That with no reservoir has each cell at the potentials that favour it least, of those that the two crystals allow. A relaxation has settled once its forces are under 0.12 eV/Å and the next step promises under 0.03 eV, or once they are under 0.35 eV/Å and two steps have gained under 0.03 eV.", "check_against_measurements": {"summary": "This method failed its comparison with measurements on such contacts. Against published electron barriers of 13 contacts on GaN and AlN, it was 1.16 eV off (root mean square), though studies of n-type and p-type layers differ by more than that among themselves. Within one study, the difference between two contacts was 1.00 eV off, which is worse than the 0.42 eV of predicting none. AlGaN₂, BN, most compounds and interface energies are unchecked. That comparison came before the search was made to favour stoichiometric faces, and a rerun of most of its cases was still worse than predicting none. The calculated gaps of GaN and AlN are 3.15 and 5.61 eV, against a measured 3.43 (Liu et al., MRS Proceedings) and 6.02 (Physical Review B 82, 075208, 2010). So these values are this method's, and aren't known to be a real contact's.", "properties": {}}, "notes": ["with one cell, the barrier is that of the arrangement found, and another search could give a different one", "on this polar face the barrier is rough, as the potential's slope in the semiconductor's middle is followed in a straight line to the face", "every interface is clean and at 0 K; the search lets the outer 3 to 4 Å of each crystal mix, which for a reactive metal can take up most or all of the contact, as that may be only 11 Å thick", "the search is short and can miss the lowest arrangement, and the barriers have no image lowering or band bending", "the k-mesh is shifted to leave out the zone's centre, so states at a band's very edge aren't sampled; a negative barrier means that the Fermi level lies in the band, and its size is rough", "VASP supplied the band edges' small steps from the k-mesh to the true extrema, and the spin–orbit shift", "in choosing the cells, any more or less N than a stoichiometric face has was priced at whichever end of the semiconductor's range of chemical potentials favours it least", "the search could add or remove outer atoms, so the element that meets the contact needn't be the one that usually ends this face"], "electron_barrier_eV": 3.15, "hole_barrier_eV": 2.46, "hse06_band_gap_eV": 5.61, "interface_energy_J_per_m2": 2.03, "interface_energy_with_no_reservoir_J_per_m2": 2.1, "values_are": "means over the cells", "cells_without_a_result": 0, "barrier_standard_error_eV": 0.27, "barrier_standard_error_is": "from the 0.27 eV by which such a contact's cells usually scatter", "chemical_potentials_against_the_elements_eV": {"Al": -1.63, "N": -1.63, "Ni": -0.29, "Sb": -0.15}, "cells": [{"contact_face": "(001)", "contact_strains_percent": [3.6, -1.6], "area_angstrom2": 33.4, "formula": "Al36N36Ni9Sb16", "electron_barrier_eV": 3.15, "hole_barrier_eV": 2.46, "interface_energy_J_per_m2": 2.03, "rough_electron_barrier_at_the_opposite_face_eV": 2.72, "k_mesh": [6, 4, 1], "largest_force_eV_per_angstrom": 0.013, "relaxation_settled": true, "thickest_mixed_layer_angstrom": 0.0, "contact_atoms": 25, "contact_atoms_over_3.6_angstrom_from_the_semiconductors": 18, "structure_from_the_learned_potential": {"lattice_angstrom": [[4.659, -2.69, 0.0], [3.106, 5.38, 0.0], [0.533, -2.957, 38.281]], "species": ["Sb", "Sb", "Ni", "Ni", "Sb", "Sb", "Ni", "Al", "Al", "Al", "Al", "N", "N", "N", "N", "Al", "Al", "Al", "Al", "N", "N", "N", "N", "Al", "Al", "Al", "Al", "N", "N", "N", "N", "Al", "Al", "Al", "Al", "N", "N", "N", "N", "Al", "Al", "Al", "Al", "N", "N", "N", "N", "Al", "Al", "Al", "Al", "N", "N", "N", "N", "Al", "Al", "Al", "Al", "N", "N", "N", "N", "Al", "Al", "Al", "Al", "N", "N", "N", "N", "Al", "Al", "Al", "Al", "N", "N", "N", "N", "Ni", "Sb", "Sb", "Ni", "Sb", "Sb", "Ni", "Sb", "Sb", "Sb", "Sb", "Ni", "Ni", "Sb", "Sb", "Sb", "Sb", "Ni"], "cartesian_positions_angstrom": [[3.979, -1.325, -14.83], [4.204, 3.687, -14.728], [4.126, 1.182, -14.68], [3.338, 5.218, -13.012], [2.466, 0.828, -12.762], [5.715, 1.836, -12.662], [4.943, -0.477, -12.575], [4.668, -2.656, -10.37], [6.162, -0.036, -10.272], [4.683, 2.673, -10.204], [3.141, 0.01, -10.19], [3.093, 3.582, -9.771], [3.121, -1.786, -9.673], [1.551, 0.873, -9.64], [4.665, 0.901, -9.594], [3.099, 3.591, -7.788], [3.114, -1.792, -7.745], [1.548, 0.889, -7.734], [4.661, 0.898, -7.701], [4.652, 2.706, -7.19], [7.76, 2.679, -7.181], [1.565, 2.688, -7.177], [3.105, -0.005, -7.164], [-0.002, -0.006, -5.267], [1.56, 2.69, -5.264], [3.104, -0.003, -5.256], [4.656, 2.697, -5.269], [3.106, -1.797, -4.688], [4.661, 0.899, -4.695], [1.549, 0.895, -4.689], [3.107, 3.586, -4.683], [3.106, -1.793, -2.781], [4.659, 0.897, -2.781], [1.553, 0.897, -2.781], [3.106, 3.586, -2.781], [0.0, 0.0, -2.193], [1.553, 2.69, -2.193], [3.106, 0.0, -2.193], [4.659, 2.69, -2.193], [0.0, 0.0, -0.294], [1.553, 2.69, -0.294], [3.106, 0.0, -0.294], [4.659, 2.69, -0.294], [3.106, -1.793, 0.294], [4.659, 0.897, 0.294], [1.553, 0.897, 0.294], [3.106, 3.586, 0.294], [3.106, -1.793, 2.193], [4.659, 0.897, 2.193], [1.553, 0.897, 2.193], [3.106, 3.586, 2.193], [0.0, 0.0, 2.781], [1.553, 2.69, 2.781], [3.106, 0.0, 2.781], [4.659, 2.69, 2.781], [-0.0, -0.001, 4.683], [1.551, 2.69, 4.68], [3.108, 0.002, 4.676], [4.662, 2.689, 4.678], [3.104, -1.788, 5.275], [4.657, 0.898, 5.286], [1.556, 0.895, 5.268], [3.108, 3.58, 5.268], [1.557, 0.889, 7.161], [3.111, 3.576, 7.16], [3.107, -1.78, 7.173], [4.65, 0.901, 7.188], [3.105, 5.369, 7.723], [6.21, -0.005, 7.753], [4.671, 2.698, 7.79], [3.098, 0.008, 7.807], [4.658, -2.674, 9.595], [1.546, 2.619, 9.627], [4.744, 2.723, 9.693], [3.044, -0.013, 9.745], [3.111, 3.552, 10.181], [4.662, 0.918, 10.22], [1.478, 0.89, 10.291], [3.184, -1.793, 10.304], [4.668, -1.775, 12.053], [2.97, 3.845, 12.245], [4.826, 0.669, 12.285], [3.89, 2.263, 13.916], [1.717, 0.875, 13.992], [6.067, 3.638, 13.994], [4.67, -1.775, 15.905], [4.772, 0.778, 15.91], [3.005, 3.741, 15.904], [1.745, 0.889, 17.825], [6.039, 3.628, 17.826], [3.889, 2.261, 17.829], [4.67, -1.774, 19.742], [4.776, 0.764, 19.745], [2.992, 3.758, 19.735], [1.733, 0.877, 21.665], [6.048, 3.625, 21.657], [3.886, 2.258, 21.644]]}, "structure_relaxed_in_r2scan": {"lattice_angstrom": [[4.659, -2.69, 0.0], [3.106, 5.38, 0.0], [0.543, -2.887, 38.24]], "species": ["Sb", "Sb", "Ni", "Ni", "Sb", "Sb", "Ni", "Al", "Al", "Al", "Al", "N", "N", "N", "N", "Al", "Al", "Al", "Al", "N", "N", "N", "N", "Al", "Al", "Al", "Al", "N", "N", "N", "N", "Al", "Al", "Al", "Al", "N", "N", "N", "N", "Al", "Al", "Al", "Al", "N", "N", "N", "N", "Al", "Al", "Al", "Al", "N", "N", "N", "N", "Al", "Al", "Al", "Al", "N", "N", "N", "N", "Al", "Al", "Al", "Al", "N", "N", "N", "N", "Al", "Al", "Al", "Al", "N", "N", "N", "N", "Ni", "Sb", "Sb", "Ni", "Sb", "Sb", "Ni", "Sb", "Sb", "Sb", "Sb", "Ni", "Ni", "Sb", "Sb", "Sb", "Sb", "Ni"], "cartesian_positions_angstrom": [[3.959, -1.375, -14.784], [4.199, 3.62, -14.68], [4.13, 1.125, -14.653], [3.351, 5.158, -12.993], [2.456, 0.802, -12.751], [5.722, 1.753, -12.629], [4.959, -0.554, -12.532], [4.675, -2.645, -10.405], [6.156, -0.031, -10.285], [4.688, 2.676, -10.24], [3.139, 0.018, -10.194], [3.099, 3.588, -9.772], [3.124, -1.783, -9.678], [1.551, 0.878, -9.635], [4.662, 0.91, -9.586], [3.102, 3.595, -7.813], [3.115, -1.79, -7.766], [1.547, 0.893, -7.747], [4.661, 0.903, -7.713], [4.653, 2.711, -7.182], [7.758, 2.682, -7.176], [1.566, 2.693, -7.173], [3.104, -0.003, -7.159], [-0.003, -0.004, -5.273], [1.561, 2.692, -5.27], [3.104, -0.002, -5.263], [4.656, 2.7, -5.274], [3.107, -1.794, -4.681], [4.661, 0.901, -4.69], [1.551, 0.897, -4.684], [3.107, 3.588, -4.677], [3.106, -1.793, -2.781], [4.659, 0.897, -2.781], [1.553, 0.897, -2.781], [3.106, 3.586, -2.781], [0.0, 0.0, -2.193], [1.553, 2.69, -2.193], [3.106, 0.0, -2.193], [4.659, 2.69, -2.193], [0.0, 0.0, -0.294], [1.553, 2.69, -0.294], [3.106, 0.0, -0.294], [4.659, 2.69, -0.294], [3.106, -1.793, 0.294], [4.659, 0.897, 0.294], [1.553, 0.897, 0.294], [3.106, 3.586, 0.294], [3.106, -1.793, 2.193], [4.659, 0.897, 2.193], [1.553, 0.897, 2.193], [3.106, 3.586, 2.193], [0.0, 0.0, 2.781], [1.553, 2.69, 2.781], [3.106, 0.0, 2.781], [4.659, 2.69, 2.781], [-0.002, -0.002, 4.686], [1.551, 2.687, 4.683], [3.106, -0.0, 4.68], [4.66, 2.688, 4.681], [3.104, -1.791, 5.272], [4.658, 0.896, 5.276], [1.555, 0.893, 5.266], [3.107, 3.578, 5.263], [1.556, 0.886, 7.167], [3.107, 3.574, 7.159], [3.105, -1.784, 7.178], [4.65, 0.897, 7.182], [3.103, 5.363, 7.718], [6.207, -0.005, 7.745], [4.663, 2.693, 7.773], [3.101, 0.006, 7.789], [4.652, -2.679, 9.603], [1.542, 2.618, 9.631], [4.73, 2.719, 9.682], [3.043, -0.018, 9.735], [3.106, 3.551, 10.179], [4.658, 0.912, 10.21], [1.484, 0.883, 10.26], [3.166, -1.797, 10.263], [4.677, -1.765, 12.059], [2.971, 3.846, 12.262], [4.838, 0.69, 12.296], [3.9, 2.274, 13.956], [1.723, 0.889, 14.013], [6.081, 3.647, 14.011], [4.676, -1.769, 15.93], [4.79, 0.784, 15.938], [3.008, 3.75, 15.93], [1.753, 0.895, 17.849], [6.046, 3.64, 17.855], [3.899, 2.265, 17.86], [4.678, -1.765, 19.761], [4.793, 0.763, 19.775], [3.0, 3.776, 19.751], [1.747, 0.866, 21.683], [6.048, 3.642, 21.658], [3.891, 2.265, 21.659]]}}], "notes_on_the_results": {"notes": ["the search could add or remove atoms at the chemical potentials given, as if from a reservoir, and the interface energy includes what that gained; had the two crystals been their only source, with pure elements left over, the same cells would give 2.10 J/m², or less if those elements reacted in turn"]}, "run_times": ["structure search with the learned potential PET-MAD (97 atoms): 617 s on 16 vCPUs (AMD EPYC).", "r²SCAN relaxation in our DFT code (97 atoms): 99 s on 16 vCPUs (AMD EPYC).", "r²SCAN single point in our DFT code (97 atoms): 178 s on 16 vCPUs (AMD EPYC)."]}